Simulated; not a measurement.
{"formula": "CaLuNi2Al4", "space_group": "Amm2", "property": "plasma frequency and Fermi velocity", "method": {"name": "r²SCAN", "program": "The DFT code and BoltzTraP2 26.3.1", "known_error": "In our tests on 28 metals, its plasma frequencies missed the measured ones by 13% in the median and were mostly too high, most of all in the magnets Fe and FeSn, at 1.7 and 2.6 times the measured."}, "notes": ["BoltzTraP2 interpolated the bands from 642 irreducible k-points. The sums over the Fermi surface are at 300 K, without spin–orbit coupling. The plasma frequency is Drude's, unscreened. All electrons are taken to have one mean free path λ, which isn't calculated. Correlations that make electrons heavier are left out."], "values": {"plasma_frequency_eV": 4.19, "rms_fermi_velocity_1e5_m_per_s": 5.03, "resistivity_times_mean_free_path_1e-16_ohm_m2": 15.1, "lowest_plasma_frequency_eV": 3.52, "highest_plasma_frequency_eV": 4.97, "resistivity_times_mean_free_path_along_best_axis_1e-16_ohm_m2": 11.6, "resistivity_times_mean_free_path_along_worst_axis_1e-16_ohm_m2": 20.0}, "structure": {"cell": {"a": 6.938, "b": 4.018, "c": 10.046}, "sites": [["Ca", "2a", 0, 0, 0], ["Lu", "2b", 0.5, 0, 0.1153], ["Ni", "2a", 0, 0, 0.274], ["Ni", "2b", 0.5, 0, 0.8408], ["Al", "4c", 0.1968, 0, 0.7192], ["Al", "4c", 0.3085, 0, 0.3958]], "relaxed_in": "r²SCAN", "starting_structure": "a calculated one from the Open Quantum Materials Database"}, "ground_state": {"method": "r²SCAN", "program": "dft", "energy_above_hull_meV_per_atom": 21, "magnetic_order": "none"}, "notes_on_the_results": {"notes": ["The plasma frequency is 4.97 eV along b, 3.95 along c and 3.52 along a, with a root mean square of 4.19. On their own k-mesh, these sums have 0.46 states per eV and atom at the Fermi level.", "The resistivity times λ is 11.6 × 10⁻¹⁶ Ω m² along b, 15.8 along c and 20.0 along a, with a harmonic mean of 15.1."]}, "run_times": {"this_property": ["r²SCAN single point with band energies (8 atoms, 320 k-points, bands at 102 k-points): 33 s on 4 vCPUs (Intel Xeon).", "r²SCAN single point with band energies, 4 runs (8 atoms, 320 k-points): from 9 s (bands at 264 k-points) to 28 s (bands at 320 k-points) on 16 vCPUs, summing to 72 s.", "BoltzTraP2, band interpolation and Boltzmann transport, 3 runs (8 atoms, 5 bands): from 4 s (102 irreducible k-points) to 5 s (642 irreducible k-points) on 4 vCPUs (AMD EPYC), summing to 14 s.", "Together these used 22 vCPU-minutes."]}}